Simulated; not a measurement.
{"formula": "SrMgRu2O8", "space_group": "P-3m1", "property": "altermagnetism and spin splitting", "method": {"name": "r²SCAN", "program": "dft", "known_error": "Its classing of a given order agreed with a second analysis for all 137 antiferromagnets in our tests, so it is as sure as the calculated order and structure."}, "notes": ["The remaining notes are on the crystal's structure and ground state.", "r²SCAN can choose the wrong magnetic order, or give one to a crystal that really has none."], "caution": "The crystal's structure or ground state is in some doubt; see the notes after the results.", "values": {"is_altermagnet": false, "largest_spin_moment_within_a_sphere_μB": 0.78}, "structure": {"cell": {"a": 5.657, "c": 6.851}, "sites": [["Sr", "1a", 0, 0, 0], ["Mg", "1b", 0, 0, 0.5], ["Ru", "2d", "1/3", "2/3", 0.2375], ["O", "2d", "1/3", "2/3", 0.9815], ["O", "6i", 0.1587, 0.8413, 0.3034]], "relaxed_in": "r²SCAN", "starting_structure": "a calculated one from the Alexandria database"}, "ground_state": {"method": "r²SCAN", "program": "dft", "energy_above_hull_meV_per_atom": 129, "magnetic_order": "antiferromagnetic"}, "notes_on_the_results": {"notes": ["In the calculated order, spins are opposed in 1/3 of the Ru–Ru pairs at 4.61 Å and in 2/3 at 4.86 Å. The real crystal's pattern can be another.", "It isn't an altermagnet, since a translation takes one spin's atoms to the other's, which makes the two spins' bands the same at every k-point. None of the orders that were searched is one.", "The remaining notes are on the crystal's structure and ground state.", "Without a U, the gap in r²SCAN of a compound with moments on an open d shell can be several times too narrow.", "The ground state leaves out spin–orbit coupling, which is strong on Ru, and can change or remove the moments, and with them the order and any gap."]}}